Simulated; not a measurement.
{"formula": "K2Si2O5", "space_group": "Cc", "property": "relaxed structure and ground state", "method": {"name": "rev-vdW-DF2", "program": "VASP 6.6.1", "in_general": "The crystal is relaxed with density functional theory in VASP, a plane-wave PAW code, using rev-vdW-DF2, a nonlocal van der Waals functional, with spin. DFT starts from a learned potential's guess (PET-MAD or PET-OMat) where that lies near the starting structure, and from the starting structure too where the guess goes far. A few collinear magnetic orders are tried wherever a moment survives, and the relaxation keeps the starting symmetry unless such an order lowers it. All this is at 0 K, for perfectly ordered crystals, without zero-point energy, spin–orbit coupling or a Hubbard U. VASP gives the energies, forces and stresses, and our own optimiser moves the atoms and the cell, with the stress corrected for the finite cutoff."}, "structure": {"cell": {"a": 16.337, "b": 11.296, "c": 9.951, "beta": 115.86}, "sites": [["K", "4a", 0, 0.0142, 0], ["K", "4a", 0.0158, 0.24, 0.7654], ["K", "4a", 0.0553, 0.4785, 0.9534], ["K", "4a", 0.155, 0.2255, 0.6066], ["K", "4a", 0.3025, 0.2334, 0.0042], ["K", "4a", 0.3578, 0.242, 0.4156], ["Si", "4a", 0.1015, 0.27, 0.2202], ["Si", "4a", 0.1945, 0.0235, 0.3608], ["Si", "4a", 0.2173, 0.4849, 0.8075], ["Si", "4a", 0.3227, 0.0186, 0.7058], ["Si", "4a", 0.3391, 0.4827, 0.6486], ["Si", "4a", 0.4414, 0.2517, 0.8068], ["O", "4a", 0.0379, 0.301, 0.3096], ["O", "4a", 0.0425, 0.2419, 0.0494], ["O", "4a", 0.112, 0.06, 0.7674], ["O", "4a", 0.1551, 0.3841, 0.8247], ["O", "4a", 0.166, 0.388, 0.243], ["O", "4a", 0.176, 0.1683, 0.3264], ["O", "4a", 0.2285, 0.0125, 0.5449], ["O", "4a", 0.2517, 0.4374, 0.6805], ["O", "4a", 0.2869, 0.0113, 0.8389], ["O", "4a", 0.3075, 0.4821, 0.4651], ["O", "4a", 0.3582, 0.1575, 0.7086], ["O", "4a", 0.3772, 0.3946, 0.2264], ["O", "4a", 0.3951, 0.0821, 0.2305], ["O", "4a", 0.4152, 0.373, 0.7018], ["O", "4a", 0.4572, 0.2729, 0.9732]], "relaxed_in": "rev-vdW-DF2", "starting_structure": "a measured one from the Crystallography Open Database", "before_relaxation": {"space_group": "Cc", "cell": {"a": 16.322, "b": 11.243, "c": 9.919, "beta": 115.97}, "sites": [["K", "4a", 0, 0.0149, 0], ["K", "4a", 0.0161, 0.2396, 0.7638], ["K", "4a", 0.0547, 0.4792, 0.95], ["K", "4a", 0.1553, 0.2254, 0.6055], ["K", "4a", 0.3037, 0.2333, 0.0013], ["K", "4a", 0.3578, 0.2432, 0.4129], ["Si", "4a", 0.1009, 0.27, 0.2184], ["Si", "4a", 0.1951, 0.0246, 0.3571], ["Si", "4a", 0.2157, 0.486, 0.8062], ["Si", "4a", 0.3231, 0.0186, 0.7031], ["Si", "4a", 0.3374, 0.4822, 0.6475], ["Si", "4a", 0.4413, 0.2522, 0.8048], ["O", "4a", 0.0373, 0.2969, 0.3052], ["O", "4a", 0.0428, 0.2431, 0.0485], ["O", "4a", 0.1147, 0.0592, 0.7687], ["O", "4a", 0.1551, 0.384, 0.8209], ["O", "4a", 0.1637, 0.3885, 0.2445], ["O", "4a", 0.1739, 0.1672, 0.3204], ["O", "4a", 0.2318, 0.0157, 0.5409], ["O", "4a", 0.2513, 0.4411, 0.6821], ["O", "4a", 0.2847, 0.0087, 0.8315], ["O", "4a", 0.3049, 0.4824, 0.4651], ["O", "4a", 0.3608, 0.1557, 0.713], ["O", "4a", 0.3781, 0.3965, 0.2247], ["O", "4a", 0.3949, 0.0816, 0.2278], ["O", "4a", 0.411, 0.3718, 0.6987], ["O", "4a", 0.4587, 0.2742, 0.9705]]}}, "values": {"volume_Å3_per_atom": 15.3, "density_g_per_cm3": 2.58, "formation_energy_eV_per_atom": -2.632, "band_gap_eV": 4.35, "least_direct_gap_eV": 4.35, "magnetic_order": "none"}, "measured": ["Measured at 150 K: a = 16.322 Å, b = 11.243 Å, c = 9.919 Å and β = 115.97° (Acta Crystallographica B, 1998; COD 2003026). The relaxed volume is 1.0% larger. In the measured cell, the relaxed fractional coordinates put every atom within 0.08 Å of its measured place."], "notes_on_the_results": {"notes": ["Relaxed K₂Si₂O₅: space group Cc, 54 atoms in the primitive cell, 15.30 Å³ per atom, 2.58 g/cm³", "Neighbours: K1 has 9 O (7 at 2.62 to 3.16 and 2 at 3.56 to 3.57 Å), 5 Si at 3.35 to 3.61 Å and 3 K (1 at 3.46 and 2 at 3.54 Å) [1 more O at 3.70 Å]. K2 has 6 O at 2.57 to 2.73 Å [KO₆ octahedron, angles 83 to 100°]. K3 has 6 O at 2.68 to 3.16 Å [4 more O at 3.64 to 3.74 Å]. K4 has 8 O at 2.74 to 3.11 Å [1 more O at 3.39 Å]. K5 has 7 O at 2.70 to 3.24 Å [2 more O at 3.54 to 3.56 Å]. K6 has 9 O at 2.67 to 3.29 Å [1 more O at 3.77 Å]. Si1, Si2, Si3, Si4, Si5 and Si6 have 4 O at 1.57 to 1.68 Å [SiO₄ tetrahedron, angles 100 to 118°]. O1, O6, O9 and O11 have 2 Si at 1.66 to 1.67 Å (136 to 145° apart) and 2 K at 2.82 to 3.11 Å. O2, O4, O12, O13 and O15 have 1 Si at 1.58 Å and 4 K at 2.61 to 2.91 Å. O3 has 1 Si at 1.57 Å and 5 K (3 at 2.57 to 2.74 and 2 at 3.56 Å). O5 has 2 Si at 1.65 Å (161° apart) and 2 K at 2.84 and 3.29 Å. O7 has 2 Si at 1.67 Å (141° apart) and 3 K (1 at 2.87, 1 at 3.13 and 1 at 3.57 Å). O8 has 2 Si at 1.67 and 1.68 Å (130° apart) and 2 K at 2.78 and 3.16 Å. O10 and O14 have 2 Si at 1.66 to 1.67 Å (139 to 140° apart) and 3 K at 2.94 to 3.24 Å. The shortest Si–Si distance is 3.03 Å and K–K 3.18 Å.", "Formation energy: −2.632 eV per atom, from bcc K (space group Im-3m), Si (space group Fd-3m) and O₂ molecules.", "Magnetism: no moments survive from a start with parallel spins.", "Band gap (rev-vdW-DF2): 4.35 eV, direct, at Γ."]}, "run_times": {"this_calculation": ["The learned potential PET-MAD, first guess at the structure, which DFT may not use (54 atoms): 21 s on 4 vCPUs (AMD EPYC).", "VASP, rev-vdW-DF2 single point, 2 runs (54 atoms): 3.7 min (9 k-points, spin-polarised, light settings) and 7.8 min (24 k-points) on 32 vCPUs.", "The learned potential PET-OMat, finite-difference Hessian to precondition DFT's relaxation (54 atoms): 25 s on 4 vCPUs (AMD EPYC).", "VASP, rev-vdW-DF2 relaxation (54 atoms, 9 k-points, 5 steps): 17 min on 32 vCPUs (AMD EPYC).", "VASP, rev-vdW-DF2 single point with band energies (54 atoms, 12 k-points, bands at 58 k-points): 24 min on 32 vCPUs (AMD EPYC).", "Together these used 28 vCPU-hours."]}}